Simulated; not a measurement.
{"series": "Knocking atoms off hydroxylated monoclinic HfO₂(001), with 7.6 bridging OH per nm², then modified (added HF: 1 in the cell, or 0.9 per nm²), along the normal", "what_changes": "the kicked atoms", "about": "These values are gathered from the members' own records, and the series may have further members that aren't given here. A pair of members is compared in the methods that have both. The methods disagree on it if two put it in opposite orders, each by more than any stated margin, and it's otherwise too close to tell if one is within that margin. Signs are counted likewise. A percentage is null where the mean size is within the margin. Agreement between methods doesn't show that they're right.", "quantities": [{"quantity": "the least kick that takes it off, in eV", "methods_and_checks": ["Molecular dynamics in r²SCAN in VASP, on few k-points, with each threshold found to within 3%. Where surfaces are compared, each has one site, chosen for its few bonds to the host, and beside a foreign atom if any is. It needn't be the easiest site. A group's atoms all get the same velocity, and the threshold for a recoil of just one of them could be quite different. A sample was searched again in other functionals. Three thresholds in r²SCAN were checked against electron-beam damage. A threshold's largest part is the energy to free an atom, which was checked by 24 elements' cohesive energies, without zero-point or spin–orbit terms. In r²SCAN those are a mean of 0.36 eV (6%) off, and the differences between elements 0.51 eV (25%), of which 94% have the right sign. The three thresholds meet the marks that were set beforehand, and those differences miss theirs, of 20%. Neither check has a surface of this sort, so it's unchecked."], "members": [{"member": "F from atom 115, with 1 bond to Hf", "note": "Its own record lists doubts.", "r²SCAN": 8.28}, {"member": "HfF from atom 97, with 6 bonds to O", "note": "HfF(OH)₃ leaves. Its own record lists doubts.", "r²SCAN": 13.0}]}, {"quantity": "the frozen removal energy, in eV", "methods_and_checks": ["In VASP, on few k-points. The energy to take the kicked atoms far away with every atom frozen, theirs and the slab's, as single points on the r²SCAN structure. The slab and the free atoms are each neutral, and each the lowest that a few starting spins led to. The other methods start from r²SCAN's electronic states, and only rVV10 has long-range dispersion. Nothing relaxes, so it's more than a desorption energy. It can't be measured."], "members": [{"member": "F from atom 115, with 1 bond to Hf", "note": "Its own record lists doubts.", "r²SCAN": 7.17, "r²SCAN+rVV10": 7.22, "PBEsol": 7.39, "RPBE": 6.78, "HSE06": 6.97}, {"member": "HfF from atom 97, with 6 bonds to O", "note": "Its own record lists doubts.", "r²SCAN": 20.68, "r²SCAN+rVV10": 21.08, "PBEsol": 20.34, "RPBE": 18.04, "HSE06": 20.79}], "agreement": {"margin": 0.1, "all methods": {"on_each_member's_sign": {"agree": 2, "disagree": 0}, "on_each_pair's_order": {"agree": 1, "disagree": 0}}, "r²SCAN+rVV10 against r²SCAN": {"on_each_member's_sign": {"agree": 2, "disagree": 0}, "on_each_pair's_order": {"agree": 1, "disagree": 0}, "mean_difference": 0.225, "mean_absolute_difference_as_percent_of_the_mean_size": 1.6, "mean_absolute_difference_in_changes_between_members_as_percent_of_their_mean_size": 2.6}, "PBEsol against r²SCAN": {"on_each_member's_sign": {"agree": 2, "disagree": 0}, "on_each_pair's_order": {"agree": 1, "disagree": 0}, "mean_difference": -0.06, "mean_absolute_difference_as_percent_of_the_mean_size": 2.0, "mean_absolute_difference_in_changes_between_members_as_percent_of_their_mean_size": 4.1}, "RPBE against r²SCAN": {"on_each_member's_sign": {"agree": 2, "disagree": 0}, "on_each_pair's_order": {"agree": 1, "disagree": 0}, "mean_difference": -1.52, "mean_absolute_difference_as_percent_of_the_mean_size": 10.9, "mean_absolute_difference_in_changes_between_members_as_percent_of_their_mean_size": 16.7}, "HSE06 against r²SCAN": {"on_each_member's_sign": {"agree": 2, "disagree": 0}, "on_each_pair's_order": {"agree": 1, "disagree": 0}, "mean_difference": -0.045, "mean_absolute_difference_as_percent_of_the_mean_size": 1.1, "mean_absolute_difference_in_changes_between_members_as_percent_of_their_mean_size": 2.3}}}]}